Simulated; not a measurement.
{"formula": "MgZrN2", "space_group": "R-3m", "property": "point defect", "of": {"defect": "interstitial Mg"}, "method": {"name": "HSE06 supercell at one k-point, with the atoms held where r²SCAN left them after a search in PBEsol, and corrected for its size", "program": "VASP 6.6.1, with our DFT code for the band gap and the permittivities, and pydefect 0.10.1 for the correction"}, "notes": ["Charges from +2 to 0 were calculated, in a supercell of 60 atoms whose images lie 9.6 Å apart. There, at one mean-value k-point, away from Γ, VASP relaxed six defect structures with PBEsol, and then, with r²SCAN, the best at each charge that the defect held. A relaxation stops, often at its first step in the second functional, once it is predicted to gain under 4 meV more in the first or 8 meV in the second, and that gain is counted. One that runs out of steps may have up to 50 meV left. The size correction (after Kumagai and Oba) uses a static permittivity of 24 to 62 by axis.", "Only its likeliest places were calculated, so a lower one may have been missed. Only the nearest neighbours are listed, so longer bonds may be left out.", "A shallow level's depth isn't the hybrid's own, since the model takes its mass and permittivity from the study in r²SCAN.", "The remaining notes are on the crystal's structure and ground state.", "The gap in r²SCAN is typically 20 to 30% too narrow, by our tests."], "caution": "Some of these results are doubtful; see the notes after them.", "values": {"host_band_gap_eV": 2.04, "stable_charges": [2, 1, 0], "further_charges_may_be_stable": true, "transition_levels": [{"charges": "+2/+1", "above_valence_band_eV": 2.03, "below_conduction_band_eV": 0.01, "kind": "shallow donor"}, {"charges": "+1/0", "above_valence_band_eV": 2.04, "below_conduction_band_eV": 0.0, "kind": "shallow donor"}]}, "structure": {"cell": {"a": 3.214, "c": 15.383}, "sites": [["Mg", "3a", 0, 0, 0], ["Zr", "3b", 0, 0, 0.5], ["N", "6c", 0, 0, 0.2461]], "relaxed_in": "r²SCAN", "starting_structure": "a calculated one from the Alexandria database"}, "ground_state": {"method": "r²SCAN", "program": "our DFT code", "energy_above_hull_meV_per_atom": 11, "magnetic_order": "none"}, "notes_on_the_results": {"notes": ["VASP then ran HSE06 on two of the defect's structures and on the perfect cell, with the atoms held. Those are the states that were stable in r²SCAN or might become so, and the hybrid hasn't tested any other charge. The valence-band top is the perfect cell's highest level, moved by r²SCAN's step from its k-point to the true top, and the gap of 2.0 eV is HSE06's by our DFT code.", "As the Fermi level rises through the gap, the defect's charge goes from +2 to +1, then 0. (+2/+1) is shallow: no deeper state of its electron was found, and a hydrogen-like model with a calculated band mass of 0.38 free-electron masses binds it by roughly 0.01 eV. (+1/0) is shallow: no deeper state of its electron was found, and a hydrogen-like model with a calculated band mass of 0.38 free-electron masses binds it by under 0.01 eV. No negative state was found to be stable in the gap.", "Counting from the valence-band top, the study from r²SCAN's energies, in the same gap, has (+2/+1) shallow, about 0.01 eV from the conduction-band bottom by a hydrogen-like model; (+1/0) shallow, under 0.01 eV from the conduction-band bottom by a hydrogen-like model.", "At a charge of +2, it has 4 N at 1.90 to 2.02 Å.", "In HSE06 some of the charge is in a band at a charge of +1, so that state is left out.", "No run was made at a negative charge, since the search stops where PBEsol shows no level of the defect's own for more electrons, so such a state isn't ruled out.", "These further numbers aren't settled. A state at a charge of +1 isn't counted, since some of the charge is in a band. If it is counted, then by HSE06's own states, at +2 and +1, (+2/+1) lies 0.67 eV inside the conduction band. The energy of so spread an electron depends on the cell. At its one k-point, the perfect crystal's lowest empty level lies 1.04 eV above the conduction-band bottom, and the electron gains up to 0.19 eV by exchange with itself.", "The remaining notes are on the crystal's structure and ground state.", "The crystal lies 11 meV per atom above another structure of this formula, one from the Materials Project in space group I4_1/amd."], "on_the_method": {"known_error": "This sort of defect wasn't checked systematically, but donors' levels deeper than 0.1 eV were 0.3 eV from measured ones on average, and anion vacancies' 0.5 eV."}}, "run_times": {"this_property": ["Our DFT code, r²SCAN single point (4 atoms, 196 k-points): 5 s on 4 vCPUs (AMD EPYC).", "Our DFT code, HSE06 single point with band energies (4 atoms, 432 k-points, bands at 2 k-points): 21 s on 16 vCPUs (AMD EPYC).", "Our DFT code, r²SCAN single point with band energies (4 atoms, 500 k-points, bands at 4 k-points): 5 s on 4 vCPUs (AMD EPYC).", "Our DFT code, r²SCAN DFPT Γ-point phonons, permittivity and Born charges with their ground state (4 atoms, 338 k-points, further k-points of its own for the field's response): 26 s on 4 vCPUs (AMD EPYC).", "pydefect, finite-size charge corrections, 7 runs: 2 s each on 4 vCPUs, summing to 14 s.", "Its runs, timed or not, include those on the perfect crystal, and the semilocal search for the defect's structures."]}}